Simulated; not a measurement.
{"fragment": "SiHCl2", "formula": "SiHCl2", "covered_by": "Me-amd*, 3 in the cell, or 1.9 a nm²", "abbreviations": {"Me-amd": "N,N'-dimethylacetamidinate, C4H9N2"}, "face": "NiSi(111)", "about": "Part of a network of reactions for the thermal atomic layer deposition of NiSi on itself. The slab was cut from the crystal at rev-vdW-DF2's lattice (a = 5.156, b = 3.364, c = 5.600 Å), and is 8.2 Å thick, with its lowest 57% of atoms held and Ni and Si outermost. In rev-vdW-DF2 it had the lowest surface energy, by only 1 to 3%, of 39 endings of 9 low-index faces that aren't polar, each in its smallest cell, at chemical potentials midway between those of the film's equilibria with its two neighbouring solids. In rev-vdW-DF2's tests of this slab with Cl, CO and an adatom, a finer k-mesh than the energies' moved an energy of adsorption by up to 0.01 eV (0.8%), a wider cell (where the site was the same) by 0.009 eV (0.7%), and more held layers by 0.03 eV (2.3%), where the percentages are of those energies' mean size.", "method": "Plane-wave PAW DFT in our DFT code. rev-vdW-DF2 made the structures and vibrations, from starts that learned potentials proposed, and r²SCAN+rVV10, optB88-vdW and RPBE are single points on those structures. optB88-vdW is close kin to rev-vdW-DF2, so their agreement shows little. RPBE has no dispersion, so it binds large fragments too weakly, to the slab and to each other. A star marks what is adsorbed. Energies are electronic, with no zero-point energy unless they say so. PET-MAD ran with D3 dispersion. The slab is Ni56Si64, with its lowest 68 atoms held, in a cell of 1.54 nm² by 25 Å, with a dipole correction. Its k-mesh is 2×2 shifted for structures and 3×3 shifted for energies, which are extrapolated from a Gaussian smearing of 0.2 eV. Each energy had a search for lower electronic states. rev-vdW-DF2's also tested for a magnet, and the other methods have spin only where it found one. In a bond or a structure the slab's atoms are marked (s) and the layer's (l), and z is from the slab's highest atom under the layer alone. Atoms count as bonded within 1.22 times the sum of their covalent radii plus 0.1 Å, and hollows of different stacking aren't told apart. Wavenumbers are with the slab held still, so by the reduced mass the stretch of a bond to one of its atoms is too low, by up to about half where that atom is much the lighter. The layer is held still too, so the stretch of a heavy atom's bond to one of its light atoms can be several times too low. The layer's copies are spectators, and whatever the equation names is added to them. Every structure has that same count, which stay whole on the slab but are arranged anew, and its energy is taken against the layer alone, as its own search arranged it, which needn't be the lowest way. What is added can squeeze the spectators into the rest of a small cell, which can cost more than on a wide face at this coverage. Only a metal atom that is added, bare or in a complex, may bond to spectators, and not if one of its ligands is their like. Any other bond to one counts as another species, and so as another step. Whether such a layer would form, or last at a process's temperature, isn't tested here.", "the_layer_alone_in_rev-vdW-DF2": {"copies_by_their_bonds": {"C to 1 Si; N to 1 Si (×2)": 2, "N to 1 Si (×2)": 1}}, "known_errors": ["Against 9 binding energies of H, O and small molecules on Ru, Rh and Ir, derived from measurements, the mean absolute error was 0.33 eV (29% of the mean size) in rev-vdW-DF2, 0.49 (43%) in r²SCAN+rVV10, 0.33 (29%) in optB88-vdW and 0.29 (25%) in RPBE. In rev-vdW-DF2, all of them were too strong. RPBE's error is mostly that of NH₃ and two alkanes, which it binds too weakly or not at all. In rev-vdW-DF2, 7 differences between them of over 0.2 eV (0.61 on average) were 25% off, and 100% had the right sign. So rev-vdW-DF2 missed our pass mark (0.2 eV and 25%, with differences under 50% off and 85% right in sign). Trends between faces are barely tested. No measured case had a halogen, a precursor or a large ligand, or was on Mo or a compound.", "That check is of clean faces. Among spectators only two values were checked, water's binding among O on Ru and CO's barrier to burning among O on Rh (with 0.44 of a layer, against the measured 0.5), and the mean absolute error was 0.18 eV (20% of the mean size) in rev-vdW-DF2, 0.33 (37%) in r²SCAN+rVV10, 0.18 (21%) in optB88-vdW and 0.27 (30%) in RPBE. These are too few for a pass.", "A lower arrangement may exist. A fragment that is no step's reactant has seldom had such a start.", "Of 161 random states and tops on covered faces, a search twice as long from another seed found one lower by over 0.1 eV for 29 (18%), by 1.12 eV at most, and only a higher one for 25. It found one for 1 of the 2 that had none.", "In 14 random cases with no spin in the narrower cells, VASP's r²SCAN+rVV10 gave the saddles' heights over their two ends within 0.008 eV of this program's on average (1.0% of their mean size), and 0.04 eV at worst."], "search": "The learned potential PET-MAD relaxed 120 starts, and then 64 changes to the lowest. Some were set aside, as it broke up (9 starts). Another learned potential relaxed the lowest again. DFT relaxed 4 of the proposed structures.", "reaction": "2 HCl(g) + SiH4(g) → SiHCl2* + 2.5 H2(g)", "its_energy_eV": {"covered": {"rev-vdW-DF2": -2.76, "r²SCAN+rVV10": -2.77, "optB88-vdW": -2.9, "RPBE": -2.24, "range": "0.66 eV, 25% of their mean size (0.14 eV without RPBE)", "signs": "agree"}, "clean": {"rev-vdW-DF2": -2.65, "r²SCAN+rVV10": -2.81, "optB88-vdW": -2.76, "RPBE": -1.89}}, "rise_from_the_clean_face_eV": {"rev-vdW-DF2": -0.11, "r²SCAN+rVV10": 0.04, "optB88-vdW": -0.15, "RPBE": -0.34, "range": "0.38 eV, 238% of their mean size (0.19 eV without RPBE)", "signs": "differ"}, "in_rev-vdW-DF2": {"bonded": "Si to 1 Si", "bonded_on_the_clean_face": "Si to 1 Si", "bonds_to_the_slab_Å": {"Si2–Si(s)": [2.34]}, "own_bonds_Å": {"Cl1–Si2": 2.12, "Si2–H3": 1.49, "Si2–Cl4": 2.11}, "bader_charge_e": -0.46, "bader_charges_e": {"Cl1": -0.76, "Si2": 1.7, "H3": -0.64, "Cl4": -0.76}, "work_function_eV": {"the_layer_alone": 3.22, "with_it": 3.18}, "wavenumbers_cm-1": "46 50 67 101 104 186 279 446 472 692 731 2126", "to_the_nearest_spectators_Å": ["Cl1–H(l) 2.85", "Cl1–H(l) 2.92", "H3–H(l) 3.36"], "structure_Å": "Cl1 0.00 0.00 2.87; Si2 -0.80 -1.85 2.21; H3 -2.22 -1.82 2.66; Cl4 0.09 -3.29 3.47; Si(s) -0.33 -2.31 -0.04; H(l) 2.40 -1.54 2.91; H(l) -2.87 0.45 3.21; H(l) -5.12 -3.25 1.75"}, "notes": ["Some of the clean face's values are from a cell of another width."], "run_times": ["a search for a fragment's layers with the learned potential PET-MAD (240 atoms): 5,788 s on 16 vCPUs (AMD EPYC).", "anneals by molecular dynamics, and relaxations with a learned potential, and not DFT (165 atoms): 123 s on one shared H100.", "relaxations with a learned potential, and not DFT, 2 runs (165 to 169 atoms): 1 to 2 s each on one shared H100.", "rev-vdW-DF2 relaxation of a slab in our DFT code, 9 runs (165 to 169 atoms): 231 to 1,211 s each on 16 vCPUs (AMD EPYC, Intel Xeon).", "rev-vdW-DF2 single point on a slab in our DFT code, with a search for lower electronic states, 4 runs (165 to 169 atoms): 68 to 1,611 s each on 16 vCPUs (AMD EPYC, Intel Xeon).", "a search for a fragment's poses with the learned potential PET-MAD (124 atoms): 764 s on 16 vCPUs (Intel Xeon).", "a search for a fragment's poses among spectators with the learned potential PET-MAD (169 atoms): 968 s on 16 vCPUs (AMD EPYC).", "r²SCAN+rVV10 single point on a slab in our DFT code, with a search for lower electronic states, 2 runs (165 to 169 atoms): 283 to 362 s each on 16 vCPUs (AMD EPYC, Intel Xeon).", "optB88-vdW single point on a slab in our DFT code, with a search for lower electronic states, 2 runs (165 to 169 atoms): 99 to 123 s each on 16 vCPUs (AMD EPYC, Intel Xeon).", "RPBE single point on a slab in our DFT code, with a search for lower electronic states, 2 runs (165 to 169 atoms): 65 to 69 s each on 16 vCPUs (AMD EPYC).", "rev-vdW-DF2 force constants of an adsorbate by finite differences in our DFT code (169 atoms): 554 s on 16 vCPUs (AMD EPYC)."]}